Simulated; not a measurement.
{"series": "Permittivity and gap: perovskite AZrO₃ with 1 Zn for Zr and 2 La for A in 8 formula units, in the lowest arrangement found, stress-free", "what_changes": "A", "about": "These values are gathered from the members' own records, and the series may have further members that aren't given here. A pair of members is compared in the methods that have both. The methods disagree on it if two put it in opposite orders, each by more than any stated margin, and it's otherwise too close to tell if one is within that margin. Signs are counted likewise. A percentage is null where the mean size is within the margin. Agreement between methods doesn't show that they're right.", "quantities": [{"quantity": "1000 over the mean static permittivity", "methods_and_checks": ["DFT in VASP at 0 K, in small ordered cells, from structures that the learned potential PET-MAD proposed. Each functional has its own relaxations. A ferroelectric cell's permittivity is that of one frozen domain. So a dopant or strain that makes it more polar can lower it here, and yet raise it at room temperature, by bringing the Curie point nearer. No such permittivity has a check against measurements. Of the checks against measurements that bear on such cells, r²SCAN+rVV10 passed 2 and missed 1, as the members' records say. It missed the check of changes with doping and alloying. A doped cell is one arrangement in one shape of cell, either of which can decide the sign of a change."], "members": [{"member": "Ba", "note": "As the cell repeats, its added La and Zn atoms form endless rows of sites under 4 Å apart. By formal charges, its ions' shifts give a polarisation in µC/cm² of 6.4 in r²SCAN+rVV10, 7.9 in PBEsol and 7 in the LDA. Its own record lists a doubt.", "r²SCAN+rVV10": 23.6, "PBEsol": 22.5, "LDA": 24.8}, {"member": "Sr", "note": "As the cell repeats, its added La and Zn atoms form endless rows of sites under 4 Å apart. By formal charges, its ions' shifts give a polarisation in µC/cm² of 4.3 in r²SCAN+rVV10, 4.8 in PBEsol and 4.6 in the LDA. Its own record lists a doubt.", "r²SCAN+rVV10": 30.9, "PBEsol": 28.8, "LDA": 31.7}], "agreement": {"margin": 0.4, "all methods": {"on_each_member's_sign": {"agree": 2, "disagree": 0}, "on_each_pair's_order": {"agree": 1, "disagree": 0}}, "PBEsol against r²SCAN+rVV10": {"on_each_member's_sign": {"agree": 2, "disagree": 0}, "on_each_pair's_order": {"agree": 1, "disagree": 0}, "mean_difference": -1.6, "mean_absolute_difference_as_percent_of_the_mean_size": 5.9, "mean_absolute_difference_in_changes_between_members_as_percent_of_their_mean_size": 13.7}, "LDA against r²SCAN+rVV10": {"on_each_member's_sign": {"agree": 2, "disagree": 0}, "on_each_pair's_order": {"agree": 1, "disagree": 0}, "mean_difference": 1.0, "mean_absolute_difference_as_percent_of_the_mean_size": 3.7, "mean_absolute_difference_in_changes_between_members_as_percent_of_their_mean_size": 5.5}}}, {"quantity": "the permittivity between fields of ±1 MV/cm along the most polarisable axis", "methods_and_checks": ["DFT in VASP at 0 K, in small ordered cells, from structures that the learned potential PET-MAD proposed. Each functional has its own relaxations. For such cells it has no check against measurements. A doped cell is one arrangement in one shape of cell, either of which can decide the sign of a change."], "members": [{"member": "Ba", "note": "As the cell repeats, its added La and Zn atoms form endless rows of sites under 4 Å apart. Its own record lists a doubt.", "r²SCAN+rVV10": 47.7, "PBEsol": 47.1, "LDA": 44.6}, {"member": "Sr", "note": "As the cell repeats, its added La and Zn atoms form endless rows of sites under 4 Å apart. Its own record lists a doubt.", "r²SCAN+rVV10": 32.7, "PBEsol": 35.7, "LDA": 32.8}], "agreement": {"margin": 1.3, "all methods": {"on_each_member's_sign": {"agree": 2, "disagree": 0}, "on_each_pair's_order": {"agree": 1, "disagree": 0}}, "PBEsol against r²SCAN+rVV10": {"on_each_member's_sign": {"agree": 2, "disagree": 0}, "on_each_pair's_order": {"agree": 1, "disagree": 0}, "mean_difference": 1.2, "mean_absolute_difference_as_percent_of_the_mean_size": 4.5, "mean_absolute_difference_in_changes_between_members_as_percent_of_their_mean_size": 24.0}, "LDA against r²SCAN+rVV10": {"on_each_member's_sign": {"agree": 2, "disagree": 0}, "on_each_pair's_order": {"agree": 1, "disagree": 0}, "mean_difference": -1.5, "mean_absolute_difference_as_percent_of_the_mean_size": 4.0, "mean_absolute_difference_in_changes_between_members_as_percent_of_their_mean_size": 21.3}}}, {"quantity": "the gap, in eV", "methods_and_checks": ["DFT in VASP at 0 K, in small ordered cells, from structures that the learned potential PET-MAD proposed. Each functional has its own relaxations, but for the hybrids and any G₀W₀, which are on the r²SCAN+rVV10 structures. Of the checks against measurements that bear on such cells, HSE06 passed 1 and missed none, as the members' records say. A doped cell is one arrangement in one shape of cell, either of which can decide the sign of a change."], "members": [{"member": "Ba", "note": "As the cell repeats, its added La and Zn atoms form endless rows of sites under 4 Å apart. Its own record lists a doubt.", "r²SCAN+rVV10": 3.24, "PBEsol": 2.78, "LDA": 2.67, "HSE06": 4.44, "dielectric-dependent hybrid": 4.71}, {"member": "Sr", "note": "As the cell repeats, its added La and Zn atoms form endless rows of sites under 4 Å apart. Its own record lists a doubt.", "r²SCAN+rVV10": 3.45, "PBEsol": 2.97, "LDA": 2.89, "HSE06": 4.68, "dielectric-dependent hybrid": 5.04}], "agreement": {"margin": 0.02, "all methods": {"on_each_member's_sign": {"agree": 2, "disagree": 0}, "on_each_pair's_order": {"agree": 1, "disagree": 0}}, "PBEsol against r²SCAN+rVV10": {"on_each_member's_sign": {"agree": 2, "disagree": 0}, "on_each_pair's_order": {"agree": 1, "disagree": 0}, "mean_difference": -0.47, "mean_absolute_difference_as_percent_of_the_mean_size": 14.1, "mean_absolute_difference_in_changes_between_members_as_percent_of_their_mean_size": 9.5}, "LDA against r²SCAN+rVV10": {"on_each_member's_sign": {"agree": 2, "disagree": 0}, "on_each_pair's_order": {"agree": 1, "disagree": 0}, "mean_difference": -0.565, "mean_absolute_difference_as_percent_of_the_mean_size": 16.9, "mean_absolute_difference_in_changes_between_members_as_percent_of_their_mean_size": 4.8}, "HSE06 against r²SCAN+rVV10": {"on_each_member's_sign": {"agree": 2, "disagree": 0}, "on_each_pair's_order": {"agree": 1, "disagree": 0}, "mean_difference": 1.21, "mean_absolute_difference_as_percent_of_the_mean_size": 36.3, "mean_absolute_difference_in_changes_between_members_as_percent_of_their_mean_size": 14.3}, "dielectric-dependent hybrid against r²SCAN+rVV10": {"on_each_member's_sign": {"agree": 2, "disagree": 0}, "on_each_pair's_order": {"agree": 1, "disagree": 0}, "mean_difference": 1.53, "mean_absolute_difference_as_percent_of_the_mean_size": 45.7, "mean_absolute_difference_in_changes_between_members_as_percent_of_their_mean_size": 57.1}}}]}